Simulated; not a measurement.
{"formula": "C8H8BF2LiN2O4", "space_group": "P2_1/m", "property": "surface energy and band edges", "of": {"face": "(1 0 0)", "termination": "F (out of C2F), with B at 1.38 Å, O2F at 1.89 Å, 2 C at 2.56 Å, 2 H at 2.77 Å, 2 O at 3.11 Å, 2 H at 3.47 Å, 2 H at 3.61 Å, 2 C at 3.70 Å, Li at 3.94 Å, 2 C (out of C2F) at 4.36 Å and C2H2 at 4.58 Å beneath it as cut"}, "method": {"name": "r²SCAN+rVV10 on a slab, with HSE06 for the band edges that are marked so", "program": "dft", "known_error": "In our tests on ten faces, ionisation energies were on average 0.4 eV off in HSE06 and 0.8 in r²SCAN, and up to 1.1 and 1.7 too low (MgO), and seven faces' affinities 0.3 and 0.4 eV off on average, and up to 0.9 and 1.2; the surface energy is untested."}, "notes": ["The band edges are the crystal's own, and leave out the face's states in the gap.", "The cut isn't flat, but goes round some atoms.", "The cut breaks 2.2 Li–F (2.20 Å) bonds per nm², for the two new faces together.", "The slab is bare and stoichiometric. A learned potential (PET-OMat) chose its cut and starting positions, from which r²SCAN+rVV10 relaxed it, with its middle held. A reconstruction may have been missed.", "The remaining notes are on the crystal's structure and ground state.", "The gap in r²SCAN+rVV10 is typically 20 to 30% too narrow, by our tests."], "caution": "The crystal's structure or ground state is in some doubt; see the notes after the results.", "values": {"surface_energy_J_per_m2": 0.2, "ionisation_energy_eV": 8.45, "electron_affinity_eV": 4.24, "ionisation_energy_hse06_eV": 9.36, "electron_affinity_hse06_eV": 3.77, "gap_at_face_eV": 2.93, "filled_surface_states_above_valence_top_eV": 1.05, "empty_surface_states_below_conduction_bottom_eV": 0.23, "tensile_surface_stress_averaged_over_directions_N_per_m": 0.0, "outer_atoms_move_out_from_slab_middle_A": {"F": -0.01}}, "structure": {"cell": {"a": 6.195, "b": 15.369, "c": 6.029, "beta": 115.08}, "sites": [["Li", "2e", 0.1846, 0.25, 0.4285], ["B", "2e", 0.6415, 0.25, 0.9575], ["C", "4f", 0.0764, 0.6089, 0.3712], ["C", "4f", 0.1105, 0.5275, 0.03], ["C", "4f", 0.2271, 0.5539, 0.3006], ["C", "4f", 0.4305, 0.2002, 0.1634], ["O", "4f", 0.3341, 0.1568, 0.2631], ["O", "4f", 0.4493, 0.6729, 0.956], ["N", "4f", 0.0425, 0.1524, 0.571], ["H", "4f", 0.0667, 0.5854, 0.9148], ["H", "4f", 0.2443, 0.0092, 0.9956], ["H", "4f", 0.2696, 0.4957, 0.4158], ["H", "4f", 0.393, 0.5895, 0.3446], ["F", "2e", 0.5485, 0.25, 0.7046], ["F", "2e", 0.8874, 0.25, 0.0605]], "relaxed_in": "r²SCAN+rVV10", "starting_structure": "a measured one from the Crystallography Open Database", "slab": {"atoms": 156, "thickness_A": 16.8, "surface_cell": {"a": 6.03, "b": 15.37, "gamma": 90.0}}}, "ground_state": {"method": "r²SCAN+rVV10", "program": "dft", "energy_above_hull_meV_per_atom": 227, "magnetic_order": "none"}, "notes_on_the_results": {"notes": ["The remaining notes are on the crystal's structure and ground state.", "Its volume ends 6% smaller than in the measured structure from which it began."]}, "run_times": {"this_property": ["The learned potential PET-OMat, first guess at the structure, which DFT may not use (52 atoms): 14 s on 4 vCPUs (Intel Xeon).", "The learned potential PET-OMat, screening and relaxations of candidate slabs, 4 runs: from 4.5 min (at most 128 atoms, 1 face) to 21 min (at most 200 atoms, 8 faces) on 16 vCPUs, summing to 44 min.", "r²SCAN+rVV10 relaxation in a fixed cell, 6 runs (cell with vacuum): from 30 s (104 atoms, 3 k-points, 9 steps) to 1.8 min (104 atoms, 9 k-points, 8 steps) on 16 vCPUs, summing to 5.6 min.", "r²SCAN+rVV10 single point, 14 runs: from 7 s (104 atoms, 2 k-points, cell with vacuum) to 1.9 min (156 atoms, 8 k-points, cell with vacuum) on 16 vCPUs, summing to 9.1 min.", "r²SCAN+rVV10 single point with band energies, 5 runs: from 6 s (52 atoms, 12 k-points, bands at 1 k-point) to 3.0 min (156 atoms, 8 k-points, bands at 14 k-points, cell with vacuum) on 16 vCPUs, summing to 6.4 min.", "HSE06 single point with band energies (52 atoms, 12 k-points, bands at 1 k-point): 28 s on 16 vCPUs (Intel Xeon).", "HSE06 single point, 3 runs (cell with vacuum): from 30 s (52 atoms, 4 k-points) to 1.9 min (104 atoms, 2 k-points) on 16 vCPUs (Intel Xeon), summing to 3.8 min.", "Together these used 19 vCPU-hours.", "These runs were for 3 cuts of its faces together."]}}